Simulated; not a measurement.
{"material": "amorphous Si₅₂N₃₈O₁₀ at 2.454 g/cm³", "nominal_atomic_percent": {"N": 38.0, "O": 10.0, "Si": 52.0}, "how_its_cells_were_made": "Learned potentials (NEPs) cooled 6 melts of about 100 atoms (starting temperature 3700 to 4300 K) at 6.6 to 28 K/ps, at the stated density. Of several coolings of each, the amorphous one of lowest energy was annealed by the learned potential PET-MAD. The amorphous ones were 5 from NEP89 and 1 from the NEP fitted to PBEsol. VASP, in r²SCAN+rVV10 without spin, then relaxed each glass's atoms at 0 K. Springs hindered gas molecules from forming while it was hot. The density is an input. So fast a quench leaves far more dangling bonds than a real film has, and the composition may really crystallise or unmix.", "cell": "Number 3 of 6. One cell's values scatter about the glass's.", "atoms_in_the_cell": {"N": 38, "O": 10, "Si": 52}, "structure": {"method": "A learned potential's quench, last relaxed in r²SCAN+rVV10 by our DFT code.", "cubic_cell_side_angstrom": 11.336, "positions_angstrom": {"N": [[4.32, 8.73, 8.55], [5.8, 9.5, 10.76], [10.61, 0.18, 9.08], [8.49, 10.05, 7.71], [6.37, 8.48, 6.65], [2.49, 6.25, 8.5], [3.79, 1.98, 7.88], [10.12, 5.78, 9.68], [3.58, 0.97, 1.25], [8.62, 3.29, 10.65], [11.02, 9.94, 6.61], [4.23, 6.72, 10.7], [8.0, 6.82, 1.58], [1.69, 8.2, 9.81], [2.78, 4.21, 6.45], [6.26, 2.27, 6.61], [1.46, 1.38, 10.29], [6.32, 6.53, 8.83], [1.42, 5.87, 11.16], [4.7, 3.56, 2.07], [3.42, 10.85, 10.01], [10.64, 1.17, 0.63], [4.62, 6.35, 6.75], [4.35, 4.56, 8.9], [10.74, 3.01, 9.1], [8.25, 4.3, 8.08], [0.08, 7.21, 7.49], [0.81, 10.17, 11.06], [10.64, 7.64, 0.4], [6.1, 4.62, 11.14], [10.32, 8.74, 9.26], [8.65, 7.15, 7.59], [7.46, 4.28, 2.56], [5.84, 11.28, 8.28], [8.44, 1.46, 8.06], [6.35, 2.08, 0.58], [3.95, 2.42, 10.64], [6.27, 2.69, 9.2]], "O": [[9.13, 6.27, 3.96], [9.6, 8.6, 2.76], [4.45, 0.38, 5.83], [7.26, 11.11, 1.42], [1.95, 8.45, 6.62], [8.69, 8.6, 5.29], [11.15, 7.86, 4.78], [3.35, 8.86, 0.48], [8.44, 9.16, 0.35], [7.79, 11.17, 10.14]], "Si": [[10.02, 1.73, 4.22], [0.18, 1.94, 6.23], [7.59, 11.31, 8.52], [4.56, 10.74, 4.52], [9.42, 2.44, 0.66], [0.32, 8.38, 6.23], [5.33, 5.61, 9.92], [6.91, 3.16, 10.7], [7.72, 2.77, 3.58], [3.25, 0.71, 2.96], [4.66, 2.29, 0.88], [5.75, 8.86, 5.05], [6.19, 6.98, 1.83], [1.12, 2.95, 9.56], [4.86, 8.18, 0.17], [10.49, 4.36, 1.56], [3.03, 0.98, 10.85], [4.21, 2.89, 3.67], [0.13, 1.38, 2.29], [9.61, 7.83, 4.2], [2.58, 6.65, 10.18], [2.26, 2.76, 7.35], [6.06, 3.25, 5.17], [5.97, 4.7, 1.59], [5.97, 5.61, 5.79], [1.2, 10.81, 3.23], [7.26, 10.23, 0.02], [8.06, 8.61, 6.82], [0.03, 8.72, 10.58], [1.17, 3.59, 2.57], [10.18, 1.62, 8.17], [7.34, 2.77, 7.88], [3.55, 5.31, 7.56], [4.89, 10.11, 9.29], [9.16, 8.07, 1.27], [5.08, 1.08, 7.15], [10.98, 6.01, 11.22], [0.11, 0.38, 10.63], [5.31, 7.63, 7.78], [4.56, 2.91, 9.13], [10.18, 10.09, 8.17], [10.07, 7.13, 8.53], [7.49, 5.85, 7.67], [9.46, 4.16, 9.38], [11.3, 11.2, 5.34], [1.45, 4.18, 0.3], [1.68, 7.62, 8.02], [2.91, 4.57, 4.68], [5.28, 6.96, 3.98], [8.66, 5.53, 2.55], [7.52, 1.39, 1.63], [2.44, 9.61, 10.66]]}}, "density": {"method": "It's an input.", "g_per_cm3": 2.45}, "pressure": {"method": "The static pressure at that density, in r²SCAN+rVV10 by our DFT code.", "known_error": "It was within 1.5 GPa of VASP's in 19 films. It depends on the quench, and isn't a prediction of a deposited film's stress.", "gpa": -3.6}, "thermal_conductivity": {"method": "Calculated by the harmonic theory of Allen and Feldman, in r²SCAN+rVV10 without spin, by our plane-wave PAW DFT code. That relaxed the cell's atoms again at its volume, to 0.003 eV/Å, and found its force constants by perturbation theory, at 500 eV and the k-point (¼, ¼, ¼). They were interpolated to 4×4×4 wavevectors, with the long-ranged forces of the Born charges. A mode's diffusivity sums its couplings to the others by the heat flux, and we gave that sum's delta function a Gaussian's standard deviation of 1.5 meV, which is four spacings of the lower half of the modes. The modes have Bose–Einstein statistics, and the structure is frozen at every temperature. Anharmonicity, the long free paths of sound waves, any electrons' heat and a film's interfaces are left out.", "known_error": "It failed its check, and can read far too low. For 17 films of silicon nitride, silicon and carbon at room temperature, it gave a median 0.7 of the measured value, and 0.4 to 1.0 for eight in ten. It told them apart no better than one constant does. Hydrogenated silicon came out at a third of the measured value, and a bulk diamond-like carbon at under a tenth. Three carbon films read 0.8 to 1.5 at room temperature, and 0.4 to 0.9 at 100 K.", "cautions": ["Some of these results are doubtful; see the notes after them."], "at_300_k_w_per_m_k": 0.906, "along_x_y_and_z_at_300_k_w_per_m_k": [0.903, 0.988, 0.827], "by_temperature_w_per_m_k": {"100 K": 0.393, "150 K": 0.593, "200 K": 0.735, "250 K": 0.834, "300 K": 0.906, "400 K": 0.999, "500 K": 1.05, "600 K": 1.09}, "notes_on_the_results": {"cautions": ["In this cell, halving or doubling the Gaussian changes the value at 100 K by 12%."]}}, "dielectric_response": {"method": "Perturbation theory in r²SCAN+rVV10 by our DFT code, on a shifted 2×2×2 mesh, with the ions' part from the harmonic modes at Γ. One soft mode can dominate that part in a cell.", "known_error": "These weren't checked against measurements, and defect levels in a quenched cell's gap can inflate them. In 16 cells the electronic constant was a median 7% above that of a method in VASP, and the static one 11%.", "electronic_dielectric_constant": 7.05, "static_dielectric_constant": 11.4, "mean_born_charges_e": {"N": -2.74, "O": -2.14, "Si": 2.42}}, "notes_on_the_results": {"remarks": ["The cells that count have small voids, as 2% of their volume lies over 2.5 Å from any atom."]}, "run_times": ["r²SCAN+rVV10 relaxation, perturbation theory with a field and Allen–Feldman sums in our DFT code (100 atoms): 782 s on 16 vCPUs (AMD EPYC)."]}